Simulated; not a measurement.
{"formula": "Sc5HfAl3", "space_group": "P6_3/mcm", "property": "a calculation that gave no result", "of": {"calculation": "magnetocrystalline anisotropy", "settings": {"functional": "r2SCAN", "self-consistent": false}}, "method": {"name": "magnetocrystalline anisotropy, for the crystal as relaxed in r²SCAN", "program": "dft"}, "caution": "The crystal's structure or ground state is in some doubt; see the notes after the results.", "structure": {"cell": {"a": 8.438, "c": 6.108}, "sites": [["Sc", "4d", "1/3", "2/3", 0], ["Sc", "6g", 0.3336, 0, 0.25], ["Hf", "2b", 0, 0, 0], ["Al", "6g", 0.6699, 0, 0.25]], "relaxed_in": "r²SCAN", "starting_structure": "a calculated one from the Alexandria database"}, "ground_state": {"method": "r²SCAN", "program": "dft", "energy_above_hull_meV_per_atom": 19, "magnetic_order": "ferrimagnetic", "kind_of_order_is_decided_in_this_method": false}, "notes_on_the_results": {"notes": ["The anisotropy is not settled, since the spins' response to spin–orbit coupling could not be solved.", "The remaining notes are on the crystal's structure and ground state.", "The magnetic order is undecided, since the lowest states are too close to rank with confidence. DFT often gives a metal weak moments that the real one lacks, so this one's may not be real."]}, "run_times": {"this_calculation": ["r²SCAN single point with force-theorem magnetic anisotropy, stopped by an error (18 atoms, 150 k-points, spin-polarised): 1.9 min on 16 vCPUs (AMD EPYC)."]}}